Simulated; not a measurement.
{"film": "Ru", "face": "Ru(0001)", "precursor": "Ru(CH2CHCH2)2(cod)", "co_reactants": ["HI", "H2"], "abbreviations": {"cod": "1,5-cyclooctadiene, C8H12"}, "about": "A calculated cycle of thermal atomic layer deposition (ALD), in growth on one face of the film itself, so it says nothing of nucleation on another material. Its values are calculated, and use a measurement only where they say so. The precursor and the process may never have been tried, and volatility wasn't calculated. * marks an adsorbed species, (g) a gas and (s) a solid. Formulas show which atoms are joined, and no multiple bonds.", "caveat": "In rev-vdW-DF2's tests of this slab with Cl, CO and an adatom, a finer k-mesh than the energies' moved an energy of adsorption by up to 0.01 eV (0.5%), a wider cell (where the site was the same) by 0.01 eV (0.6%), and more held layers by 0.07 eV (3.3%), where the percentages are of those energies' mean size.", "series": ["Thermal ALD on Ru(0001) with HI and then H2, in which the metal's precursor changes", "Thermal ALD on Ru(0001) from Ru(CH2CHCH2)2(cod), in which the co-reactant changes", "Thermal ALD from Ru(CH2CHCH2)2(cod) and HI and then H2, in which the film or its face changes"], "conditions": "Ru(CH2CHCH2)2(cod) at 10 Pa for 2 s, then HI at 100 Pa for 10 s, then H2 at 100 Pa for 10 s, each followed by 5 s in vacuum.", "method": {"slab": "The slab was cut from the crystal at rev-vdW-DF2's lattice (a = 2.711, c = 4.276 Å), and is 6.4 Å thick, with its lowest 50% of atoms held.", "dft": "Plane-wave PAW DFT in our DFT code. Each adsorbed fragment and each step was calculated alone on a slab about 11 to 14 Å wide. Learned potentials proposed poses and paths, and rev-vdW-DF2 gave the structures and the adsorbates' harmonic vibrations. r²SCAN+rVV10, optB88-vdW and RPBE are single points on those. optB88-vdW is close kin to rev-vdW-DF2, so their agreement shows little. RPBE has no dispersion, and can leave a molecule unbound on those structures, which acts as a false barrier to its landing, so its kinetics means little for bulky precursors.", "network": "The steps were listed by rule: the loss of each ligand, the scissions of small fragments, chosen transfers of H and of ligands, and the ways to volatile products. A step outside that list may be faster. A metal complex or silane that any of our cycles doses is taken only in the pose in which it lands, even where a step makes it on the face. Some have a form that is lower by 0.2 to about 2 eV, so such a step can be far too slow. A larger ligand breaks down only by the one or two routes that a rough search with the learned potential PET-MAD found easiest, and takes H in one order. That choice matters: for one Ru precursor, adding other cycles' carbon fragments cut the growth 7 to 600 times, and the precursor's own deposition thousands of times.", "rates": "Harmonic transition-state theory, on the adsorbates' own modes less a saddle's lowest, with those under 50 cm⁻¹ raised to that, and ideal gases with their full entropy. There's no tunnelling, and equivalent paths count once. Diffusion and a molecule's landing in its adsorbed state are assumed to have no barrier. An atom joins or leaves a solid, with no barrier, as a bare adatom. On a flat face a lone one usually lies well above the solid, so the last ligand may leave more easily at a real step or island. A metal atom can also do so with one of the face's O, as at a kink, and in a further run with one halogen. Either can give etching, which may or may not be real. Where DFT's layers of a compound film's own elements, or of Al or Zn, gather into islands, atoms also pass straight between those and the solids, which can speed etching as well as growth, though a step's values are a lone adatom's. Other atoms first have to leave theirs.", "simulation": "Our own mean-field rate equations, with 15 sites a nm² and nothing fitted to measurements, ran from the clean face for up to 100 cycles. Residues can go on building up for thousands, so even a growth that isn't marked as still changing may later fall, or stop. By-products never return, one with a metal, Si or B but no C or H leaves no faster than its vapour pressure in that functional allows (where it isn't also a reactant, and the calculated solids and 100 Pa of O2 can make it up; RPBE's is often many powers of ten above the others', and can give false etching), and the face keeps its structure. In a cycle, residues stay on top and block the face, and a solid that their chemical potentials favour is only noted. The precursor was also run by itself, on the steps that all its cycles on this face share, and once more with its metal's carbides, nitrides, oxides and phosphides free to grow and one atomic layer of the film within reach. Any carbon of its own can also become graphite, with no barrier, in a third such run, and in no other. In those three its own O, and its N except on a nitride, are crowded as its other fragments are. No other solid has a surface of its own, so the model can miss the growth of an oxide that ends a real window. The cycles ended sooner only where they repeated exactly, or were very slow to integrate. Any others are marked as still changing if their deposit varied by over 5% plus 0.005 atoms a nm² in the last 30, unless they swing. A swing's mean can depend on the time steps. Bare foreign adatoms that are under 1e-20 a site name no solid, unless the face also holds islands of them, or bare carbon chains.", "crowding": "A fragment's binding weakens as in DFT's layers of it, or of one with the same two or more atoms other than H, and steeply beyond the densest, which a small cell can make too sharp for a large ligand. Any other, and NH3, is raised by the layer's spreading pressure times its van der Waals footprint, and if it's volatile by at most its binding. Any attraction in DFT's layers is left out, unless single atoms gather into islands. A gas with a calculated vapour pressure counts as volatile above 1e-4 Pa, a sharp switch that can itself start or stop the growth. Only this cycle's own layers lend their curves, so another cycle on this face may crowd the same fragment differently. A molecule that may lie on top of the layer takes almost no room, so one that evaporates slowly can pile up past a layer. A metal complex's saddle is raised as its reactants are, and any other by the mean of its two sides. There are no hydrogen bonds between unlike species, so NH3 and H2O are hindered too much. In 5678 of our rev-vdW-DF2 calculations of a fragment or a saddle in a layer of another, made after this rule was chosen, the mean rise was 0.52 eV, and 0.80 eV by this rule, whose mean error was 0.50 eV (77% of the rises' mean size). 40% of those layers were of O, CO, Cl or F, and 75% on pure metals. A full layer can jam, since a step's products need their whole size in it, which can give a false lack of growth. Growth can be very sensitive to those sizes: making one residue 7% smaller cut one cycle's a hundredfold, and giving fragments that differ only in H their own sizes, in place of one, moved some onsets by over 200 K, in several functionals alike. The model also assumes that H crowds only H, that bare metal atoms crowd only each other, that a co-reactant's own O, N, halogen, Si, B, Al or Zn species crowd only each other (but for O beside a halide or oxide precursor), and that all the rest crowd each other. In DFT's layers those groups do crowd each other. The assumption stands in for a real layer's defects and for reactions on top of it, so the groups' amounts can add up to more than a real face holds. One further run has a single group. Where a layer was calculated in two cells, and its lone fragment binds more strongly in the wider one than in the narrower, that gain is left out, as is any smaller repulsion."}, "checks_against_measurements": ["This model missed our pass mark against published processes (70% of each outcome right, and temperatures within 50 K, better than guessing their median and 75% in order). So did an earlier version, whose cases guided its changes. It ran at its own doses, on flat faces, and is fitted to no case, but wasn't built blind to any. Growth counted, self-limited or not, at any temperature that the paper tried, unless one foreign solid stayed favoured. The figures are rev-vdW-DF2's. Its new cases are too few for a pass. Of 6 processes that grew the metal, it grew it in 3, but all of those are just old cases with one more dose. In 6 that grew an oxide or a nitride, it grew no metal, but nothing else either. For 7 precursors, its temperatures of decomposition were a mean 219 K from the published ones (42% of the absolute temperature; +162 K with its sign), or 120 K (23%; +40 K) if their carbon can become graphite, against 85 K for guessing their median. Many of the published ones are only upper bounds, and one is disputed. On the old cases, which are no test of the changes, it grew the metal in 19 of the 24 that did (RPBE in 4, and rev-vdW-DF2 in 2 if every adsorbate crowds every other), and wrongly in 3 of the 11 that didn't. It was off by 78 K (16%; +58 K) in 18 lowest reported temperatures of growth, against 47 K for guessing, and by 267 K (50%; +255 K) in 8 of decomposition, or 126 K (24%; +37 K) with graphite, against 86 K. Temperatures outside 50 to 650 °C count as those ends, and without graphite 9 of the 15 precursors didn't decompose below 650 °C. Most of the processes that grew the metal burn the ligands of Ru, Rh or Ir, and none confirms the model's growth from a chloride, or of a silicide or an aluminide.", "Against the tabulated enthalpies of 26 whole reactions of 12 precursors (halides, carbonyls and RuO₄), for each molecule of precursor, the mean absolute error was 1.57 eV (47% of the mean size) in rev-vdW-DF2, 1.59 (47%) in r²SCAN+rVV10, 1.94 (57%) in optB88-vdW and 1.76 (52%) in RPBE. Every one was too far uphill in every method, so the methods' spread doesn't show this error. VASP repeated three of them in all but RPBE, and was a further 0.05 to 0.36 eV uphill (2% to 13% of the error). In rev-vdW-DF2, 93 differences between them of over 0.3 eV (5.1 on average) were 15% off, and 95% had the right sign. So rev-vdW-DF2 missed our pass mark (0.5 eV and 15%). For 3 that burn two precursors' ligands, the mean absolute error was 5.53 eV (8.9% of the mean size) in rev-vdW-DF2, 4.46 (7.1%) in r²SCAN+rVV10, 5.67 (9.1%) in optB88-vdW and 4.88 (7.8%) in RPBE. So rev-vdW-DF2 missed our pass mark (the same).", "Against 15 barriers of small molecules on Ru, Rh, Ir and NiAl, derived from measurements (three are those of functionals that match molecular beams, one of them RPBE), the mean absolute error was 0.41 eV (46% of the mean size) in rev-vdW-DF2, 0.50 (55%) in r²SCAN+rVV10, 0.35 (39%) in optB88-vdW and 0.16 (18%) in RPBE. On average rev-vdW-DF2 put the 7 from the gas 0.56 eV (77%) too low, the 5 splittings on the surface 0.29 eV (31%) too low and the 3 recombinations 0.28 eV (22%) too high. In rev-vdW-DF2, 29 differences between them of over 0.2 eV (0.87 on average) were 58% off, and 86% had the right sign. So rev-vdW-DF2 missed our pass mark (0.2 eV and 25%, with differences under 50% off and 85% right in sign). RPBE met it. Trends between faces are barely tested. No measured case had a halogen, a precursor or a large ligand, or was on Mo or a silicide.", "Against 9 binding energies of H, O and small molecules on Ru, Rh and Ir, derived from measurements, the mean absolute error was 0.33 eV (29% of the mean size) in rev-vdW-DF2, 0.49 (43%) in r²SCAN+rVV10, 0.33 (29%) in optB88-vdW and 0.29 (25%) in RPBE. In rev-vdW-DF2, all of them were too strong. RPBE's error is mostly that of NH₃ and two alkanes, which it binds too weakly or not at all. In rev-vdW-DF2, 7 differences between them of over 0.2 eV (0.61 on average) were 25% off, and 100% had the right sign. So rev-vdW-DF2 missed our pass mark (0.2 eV and 25%, with differences under 50% off and 85% right in sign). Trends between faces are barely tested. No measured case had a halogen, a precursor or a large ligand, or was on Mo or a compound."], "this_network": {"fragments": 79, "steps": {"with a saddle": 100, "with an estimated top": 5, "dropped, since a fragment of theirs falls apart by itself": 1}, "layers": 9}, "how_steps_are_given": "Each functional's list is the reaction energy and the barrier (electronic, in eV), and log10 of the rate constant per second at 200, 300 and 400 °C. All are for the bare face, and count from reactants that lie apart, so crowding changes them. A rate is the constant times each reactant's coverage, and a landing's is for one site at its dose's pressure. The bonds and the prefactor are rev-vdW-DF2's, and the prefactor goes with the electronic barrier at 300 °C. The lists of fastest steps rank only scissions, chosen transfers and desorption, and not additions or most other reverse steps, which may be faster.", "cycle": {"simulation": "rev-vdW-DF2's at 450 °C", "outcome": "self-limited growth, with solid C favoured", "its last cycle's balance for each Ru atom, to two figures, without traces but with side reactions, which an endless supply of gas can make huge": "Ru(CH2CHCH2)2(cod)(g) + 1700 HI(g) → Ru(s) + 3.6 C2H4(g) + 0.059 C2H2(g) + 860 H2(g) + 850 I2(g) + 6.7 CH4(g) + 27 I(g)", "doubt": "For its gases to leave at 450 °C, the model's crowding has to weaken their binding: I2's by at least 2.7 eV and I's by at least 1.5 eV. On a real face they may stay, or react in another way.", "route": "One closed route along that cycle's net flows, for one unit of Ru. Others run beside it, so its net reaction needn't be the balance. On balance this route takes up no HI.", "net": {"reaction": "Ru(CH2CHCH2)2(cod)(g) + 9 H2(g) → Ru(s) + 4 C2H4(g) + 6 CH4(g)", "electronic energy, and free energy at 200, 300 and 400 °C with each gas at 1 bar, in eV": {"rev-vdW-DF2": [-5.18, -5.56, -5.86, -6.12], "r²SCAN+rVV10": [-5.77, -6.16, -6.45, -6.71], "optB88-vdW": [-5.23, -5.62, -5.91, -6.17], "RPBE": [-7.42, -7.8, -8.1, -8.36]}, "agreement": "The functionals agree on the sign at 300 °C, where they differ by up to 2.24 eV, or 34% of its mean size.", "by_other_methods": {"about": "Enthalpy at 298 K, partly from measurement. The gases and the solid's free atoms are in each method, in Gaussians, with rev-vdW-DF2's vibrations. The atoms condense by their elements' measured enthalpies of sublimation (CRC Handbook, 2000), and a compound forms from its elements in rev-vdW-DF2. It has no spin–orbit coupling, whose lowering of a heavy atom would put deposition further downhill. No rate or simulation uses it. Against the tabulated enthalpies of 12 reductions of gaseous halides and oxides by H₂, the mean absolute error was 0.46 eV (20% of the mean size) in ωB97M-V, 0.55 (23%) in ωB97M(2) and 0.35 (15%) in CCSD(T). So ωB97M-V missed our pass mark (0.5 eV and 15%). On the 26 reactions by which the slabs' methods were checked, the mean absolute error was 0.72 eV (21% of the mean size) in ωB97M-V, 0.85 (25%) in ωB97M(2) and 0.32 (9.4%) in CCSD(T). On the 3 that burn ligands, the mean absolute error was 1.68 eV (2.7% of the mean size) in ωB97M-V, 1.68 (2.7%) in ωB97M(2) and 0.32 (2.1%) in CCSD(T) (on the 1 that gave a value). No scored case had Rh or Ir.", "enthalpy_at_25_°C_eV": {"CCSD(T)": -4.7, "ωB97M-V": -5.44, "ωB97M(2)": -4.44}}}, "doses": [{"dose": "Ru(CH2CHCH2)2(cod)", "sum": "Ru(CH2CHCH2)2(cod)(g) + 2 C* → Ru(s) + 4 CCHCHC* + 7 H2(g)", "steps": [{"step": "Ru(CH2CHCH2)2(cod)(g) → Ru(CH2CHCH2)2(cod)*", "rev-vdW-DF2": [-1.47, 0.0, 3.7, 3.6, 3.6], "r²SCAN+rVV10": [-1.88, 0.0, 3.7, 3.6, 3.6], "optB88-vdW": [-1.45, 0.0, 3.7, 3.6, 3.6], "RPBE": [0.48, 0.48, -5.5, -4.6, -4.0]}, {"step": "Ru(CH2CHCH2)2(cod)* → Ru(CH2CHCH2)(CH2CHCH)(cod)* + H*", "rev-vdW-DF2": [-2.58, 0.21, 11.8, 12.0, 12.2], "r²SCAN+rVV10": [-2.92, 0.23, 11.6, 11.8, 12.0], "optB88-vdW": [-2.2, 0.25, 11.3, 11.6, 11.8], "RPBE": [-1.27, 0.24, 11.5, 11.7, 11.9], "bonds_at_the_saddle": "C–H 1.54 Å", "log10_prefactor": 13.8}, {"step": "Ru(CH2CHCH2)(CH2CHCH)(cod)* → Ru(CH2CHCH2)(cod)* + CH2CHCH*", "rev-vdW-DF2": [-0.14, 0.71, 6.0, 7.4, 8.3], "r²SCAN+rVV10": [-0.21, 0.73, 5.7, 7.2, 8.2], "optB88-vdW": [-0.05, 0.67, 6.4, 7.7, 8.6], "RPBE": [-0.31, 0.48, 8.5, 9.4, 10.1], "bonds_at_the_saddle": "Ru–C 2.96 Å", "log10_prefactor": 13.6}, {"step": "Ru(CH2CHCH2)(cod)* → Ru(cod)* + CH2CHCH2*", "rev-vdW-DF2": [-0.22, 0.23, 11.2, 11.7, 12.0], "r²SCAN+rVV10": [-0.25, 0.27, 10.8, 11.3, 11.7], "optB88-vdW": [-0.23, 0.16, 12.0, 12.3, 12.5], "RPBE": [-0.41, 0.08, 12.8, 13.0, 13.1], "bonds_at_the_saddle": "Ru–C 3.07 Å", "log10_prefactor": 13.7}, {"step": "Ru(cod)* → Ru(cyclo[CCH2CH2CHCHCH2CH2CH])* + H*", "rev-vdW-DF2": [-0.49, 0.21, 11.7, 11.9, 12.0], "r²SCAN+rVV10": [-0.56, 0.21, 11.7, 11.9, 12.0], "optB88-vdW": [-0.36, 0.32, 10.6, 11.0, 11.2], "RPBE": [-0.09, 0.35, 10.3, 10.7, 11.0], "bonds_at_the_saddle": "C–H 1.53 Å", "log10_prefactor": 13.7}, {"step": "Ru(cyclo[CCH2CH2CHCHCH2CH2CH])* → Ru* + cyclo[CCH2CH2CHCHCH2CH2CH]*", "note": "Its top isn't a converged saddle, but is held where a learned potential's was.", "rev-vdW-DF2": [-0.08, 1.02, 2.7, 4.5, 5.8], "r²SCAN+rVV10": [-0.18, 1.01, 2.8, 4.5, 5.8], "optB88-vdW": [0.08, 1.02, 2.7, 4.5, 5.8], "RPBE": [0.38, 1.38, -1.1, 1.3, 3.1], "log10_prefactor": 13.4}, {"step": "cyclo[CCH2CH2CHCHCH2CH2CH]* → cyclo[CCCH2CH2CHCHCH2CH2]* + H*", "rev-vdW-DF2": [-0.56, 0.07, 13.0, 13.1, 13.1], "r²SCAN+rVV10": [-0.59, 0.08, 13.0, 13.1, 13.1], "optB88-vdW": [-0.55, 0.08, 13.0, 13.1, 13.1], "RPBE": [-0.55, 0.06, 13.0, 13.1, 13.1], "bonds_at_the_saddle": "C–H 1.49 Å", "log10_prefactor": 13.7}, {"step": "cyclo[CCCH2CH2CHCHCH2CH2]* → cyclo[CCCH2CH2CHCHCH2CH]* + H*", "rev-vdW-DF2": [-0.34, 0.29, 11.2, 11.5, 11.8], "r²SCAN+rVV10": [-0.36, 0.3, 11.1, 11.4, 11.7], "optB88-vdW": [-0.2, 0.44, 9.6, 10.2, 10.7], "RPBE": [-0.14, 0.49, 9.1, 9.8, 10.3], "bonds_at_the_saddle": "C–H 1.57 Å", "log10_prefactor": 14.1}, {"step": "cyclo[CCCH2CH2CHCHCH2CH]* → cyclo[CCCH2CH2CCHCH2CH]* + H*", "rev-vdW-DF2": [-0.15, 0.31, 11.0, 11.4, 11.7], "r²SCAN+rVV10": [-0.15, 0.32, 10.8, 11.3, 11.6], "optB88-vdW": [-0.11, 0.34, 10.6, 11.1, 11.4], "RPBE": [-0.08, 0.37, 10.3, 10.9, 11.2], "bonds_at_the_saddle": "C–H 1.64 Å", "log10_prefactor": 14.1}, {"step": "cyclo[CCCH2CH2CCHCH2CH]* → cyclo[CCCH2CH2CCCH2CH]* + H*", "rev-vdW-DF2": [-0.38, 0.26, 11.3, 11.7, 11.9], "r²SCAN+rVV10": [-0.47, 0.22, 11.8, 12.1, 12.3], "optB88-vdW": [-0.32, 0.32, 10.7, 11.2, 11.5], "RPBE": [-0.32, 0.32, 10.8, 11.2, 11.5], "bonds_at_the_saddle": "C–H 1.50 Å", "log10_prefactor": 14.0}, {"step": "cyclo[CCCH2CH2CCCH2CH]* → CCH2CH2CCCH2CHC*", "rev-vdW-DF2": [-0.95, 0.44, 8.4, 9.2, 9.7], "r²SCAN+rVV10": [-1.05, 0.43, 8.5, 9.3, 9.8], "optB88-vdW": [-0.97, 0.46, 8.2, 9.0, 9.6], "RPBE": [-1.09, 0.41, 8.7, 9.4, 9.9], "bonds_at_the_saddle": "C–C 1.92 Å", "log10_prefactor": 13.0}, {"step": "CCH2CH2CCCH2CHC* → CCH2CH2CCCHCHC* + H*", "rev-vdW-DF2": [-0.16, 0.68, 7.8, 8.8, 9.5], "r²SCAN+rVV10": [-0.22, 0.69, 7.8, 8.8, 9.5], "optB88-vdW": [-0.06, 0.84, 6.2, 7.4, 8.4], "RPBE": [-0.02, 0.82, 6.4, 7.6, 8.5], "bonds_at_the_saddle": "C–H 1.55 Å", "log10_prefactor": 14.8}, {"step": "CCH2CH2CCCHCHC* → CCHCH2CCCHCHC* + H*", "rev-vdW-DF2": [-0.14, 0.5, 8.7, 9.5, 10.0], "r²SCAN+rVV10": [-0.2, 0.46, 9.1, 9.8, 10.3], "optB88-vdW": [-0.07, 0.58, 7.8, 8.8, 9.4], "RPBE": [0.02, 0.67, 6.9, 8.0, 8.7], "bonds_at_the_saddle": "C–H 1.56 Å", "log10_prefactor": 13.9}, {"step": "CCHCH2CCCHCHC* → CCH2CHC* + CCHCHC*", "rev-vdW-DF2": [-0.5, 0.86, 4.6, 6.2, 7.2], "r²SCAN+rVV10": [-0.59, 0.9, 4.2, 5.8, 6.9], "optB88-vdW": [-0.45, 0.92, 4.1, 5.7, 6.8], "RPBE": [-0.54, 0.88, 4.4, 6.0, 7.0], "bonds_at_the_saddle": "C–C 1.90 Å", "log10_prefactor": 13.7}, {"step": "CCH2CHC* → CCHCHC* + H*", "rev-vdW-DF2": [-0.41, 0.36, 10.3, 10.8, 11.1], "r²SCAN+rVV10": [-0.47, 0.34, 10.6, 11.0, 11.3], "optB88-vdW": [-0.33, 0.46, 9.3, 9.9, 10.4], "RPBE": [-0.29, 0.48, 9.1, 9.8, 10.3], "bonds_at_the_saddle": "C–H 1.50 Å", "log10_prefactor": 14.0}, {"step": "CH2CHCH2* → CH2CHCH* + H*", "rev-vdW-DF2": [-0.32, 0.31, 10.7, 11.1, 11.4], "r²SCAN+rVV10": [-0.4, 0.27, 11.1, 11.4, 11.7], "optB88-vdW": [-0.25, 0.38, 10.0, 10.5, 10.9], "RPBE": [-0.26, 0.36, 10.2, 10.7, 11.0], "bonds_at_the_saddle": "C–H 1.56 Å", "log10_prefactor": 13.8}, {"step": "CH2CHCH* → CH2CHC* + H*", "times": "2", "rev-vdW-DF2": [-0.35, 0.23, 11.4, 11.7, 11.9], "r²SCAN+rVV10": [-0.4, 0.23, 11.4, 11.7, 12.0], "optB88-vdW": [-0.33, 0.25, 11.2, 11.5, 11.8], "RPBE": [-0.34, 0.23, 11.4, 11.7, 11.9], "bonds_at_the_saddle": "C–H 1.57 Å", "log10_prefactor": 13.8}, {"step": "CH2CHC* → CHCHC* + H*", "times": "2", "rev-vdW-DF2": [-0.23, 0.33, 10.7, 11.1, 11.4], "r²SCAN+rVV10": [-0.26, 0.33, 10.7, 11.1, 11.4], "optB88-vdW": [-0.18, 0.38, 10.1, 10.7, 11.0], "RPBE": [-0.17, 0.38, 10.1, 10.7, 11.1], "bonds_at_the_saddle": "C–H 1.59 Å", "log10_prefactor": 14.0}, {"step": "CHCHC* + C* → CCHCHC*", "times": "2", "rev-vdW-DF2": [-0.28, 1.02, 2.0, 3.9, 5.3], "r²SCAN+rVV10": [-0.14, 1.16, 0.5, 2.7, 4.2], "optB88-vdW": [-0.3, 1.04, 1.8, 3.8, 5.1], "RPBE": [-0.34, 1.01, 2.1, 4.0, 5.4], "bonds_at_the_saddle": "C–C 2.00 Å", "log10_prefactor": 12.9}, {"step": "2 H* → H2*, with no saddle by assumption", "times": "7", "note": "Many starts of H2* fell apart as they relaxed on the learned potential PET-MAD, so the simulation lets it split and rejoin with no saddle, beside any path that has one. DFT didn't test that.", "reaction_energy_eV": {"rev-vdW-DF2": 0.71, "r²SCAN+rVV10": 0.77, "optB88-vdW": 0.67, "RPBE": 0.66}}, {"step": "H2* → H2(g)", "times": "7", "rev-vdW-DF2": [0.52, 0.52, 9.1, 9.9, 10.5], "r²SCAN+rVV10": [0.69, 0.69, 7.3, 8.5, 9.3], "optB88-vdW": [0.44, 0.44, 9.9, 10.6, 11.1], "RPBE": [0.28, 0.28, 11.6, 12.0, 12.3], "log10_prefactor": 14.5}, {"step": "Ru* → Ru(s)", "reaction_energy_eV": {"rev-vdW-DF2": -1.34, "r²SCAN+rVV10": -1.37, "optB88-vdW": -1.26, "RPBE": -1.24}}]}, {"dose": "H2", "sum": "4 CCHCHC* + 16 H2(g) → 4 C2H4(g) + 6 CH4(g) + 2 C*", "steps": [{"step": "CCHCHC* → CHCHC* + C*", "times": "4", "rev-vdW-DF2": [0.28, 1.3, -0.4, 1.9, 3.6], "r²SCAN+rVV10": [0.14, 1.3, -0.4, 2.0, 3.6], "optB88-vdW": [0.3, 1.33, -0.7, 1.7, 3.4], "RPBE": [0.34, 1.35, -1.0, 1.5, 3.2], "bonds_at_the_saddle": "C–C 2.00 Å", "log10_prefactor": 13.4}, {"step": "CHCHC* → CHC* + CH*", "times": "4", "rev-vdW-DF2": [-0.29, 0.89, 4.6, 6.2, 7.3], "r²SCAN+rVV10": [-0.38, 0.91, 4.4, 6.0, 7.2], "optB88-vdW": [-0.24, 0.96, 3.9, 5.6, 6.8], "RPBE": [-0.25, 0.94, 4.1, 5.8, 6.9], "bonds_at_the_saddle": "C–C 1.89 Å", "log10_prefactor": 14.0}, {"step": "H2(g) → H2*", "times": "16", "rev-vdW-DF2": [-0.52, 0.0, 5.8, 5.7, 5.7], "r²SCAN+rVV10": [-0.69, 0.0, 5.8, 5.7, 5.7], "optB88-vdW": [-0.44, 0.0, 5.8, 5.7, 5.7], "RPBE": [-0.28, 0.0, 5.8, 5.7, 5.7]}, {"step": "H2* → 2 H*, with no saddle by assumption", "times": "16", "note": "Many starts of H2* fell apart as they relaxed on the learned potential PET-MAD, so the simulation lets it split and rejoin with no saddle, beside any path that has one. DFT didn't test that.", "reaction_energy_eV": {"rev-vdW-DF2": -0.71, "r²SCAN+rVV10": -0.77, "optB88-vdW": -0.67, "RPBE": -0.66}}, {"step": "CHC* + H* → CH2C*", "times": "4", "rev-vdW-DF2": [0.1, 0.9, 3.8, 5.4, 6.6], "r²SCAN+rVV10": [0.18, 0.94, 3.3, 5.1, 6.3], "optB88-vdW": [-0.03, 0.91, 3.7, 5.4, 6.6], "RPBE": [-0.05, 0.89, 3.9, 5.6, 6.8], "bonds_at_the_saddle": "C–H 1.48 Å", "log10_prefactor": 13.4}, {"step": "CH2C* + H* → CH2CH*", "times": "4", "rev-vdW-DF2": [0.52, 0.62, 6.5, 7.7, 8.5], "r²SCAN+rVV10": [0.57, 0.66, 6.1, 7.3, 8.2], "optB88-vdW": [0.5, 0.62, 6.5, 7.7, 8.5], "RPBE": [0.49, 0.6, 6.7, 7.8, 8.6], "bonds_at_the_saddle": "C–H 1.52 Å", "log10_prefactor": 13.1}, {"step": "CH2CH* + H* → C2H4*", "times": "4", "rev-vdW-DF2": [0.31, 0.59, 6.7, 7.9, 8.7], "r²SCAN+rVV10": [0.35, 0.62, 6.4, 7.6, 8.4], "optB88-vdW": [0.27, 0.59, 6.7, 7.9, 8.7], "RPBE": [0.28, 0.58, 6.8, 8.0, 8.7], "bonds_at_the_saddle": "C–H 1.57 Å", "log10_prefactor": 13.1}, {"step": "C2H4* → C2H4(g)", "times": "4", "rev-vdW-DF2": [1.45, 1.45, 1.4, 4.1, 6.0], "r²SCAN+rVV10": [1.72, 1.72, -1.5, 1.7, 3.9], "optB88-vdW": [1.28, 1.28, 3.3, 5.6, 7.3], "RPBE": [0.53, 0.53, 11.2, 12.2, 12.9], "log10_prefactor": 16.9}, {"step": "C* + H* → CH*", "times": "2", "rev-vdW-DF2": [-0.05, 0.79, 4.9, 6.4, 7.5], "r²SCAN+rVV10": [0.04, 0.86, 4.2, 5.8, 7.0], "optB88-vdW": [-0.11, 0.79, 5.0, 6.4, 7.5], "RPBE": [-0.12, 0.78, 5.1, 6.6, 7.6], "bonds_at_the_saddle": "C–H 1.62 Å", "log10_prefactor": 13.4}, {"step": "CH* + H* → CH2*", "times": "6", "rev-vdW-DF2": [0.59, 0.66, 6.1, 7.4, 8.2], "r²SCAN+rVV10": [0.65, 0.71, 5.5, 6.9, 7.8], "optB88-vdW": [0.57, 0.66, 6.1, 7.4, 8.2], "RPBE": [0.55, 0.62, 6.5, 7.7, 8.5], "bonds_at_the_saddle": "C–H 1.50 Å", "log10_prefactor": 13.1}, {"step": "CH2* + H* → CH3*", "times": "6", "rev-vdW-DF2": [0.19, 0.63, 6.2, 7.4, 8.3], "r²SCAN+rVV10": [0.24, 0.67, 5.7, 7.0, 7.9], "optB88-vdW": [0.13, 0.62, 6.3, 7.5, 8.4], "RPBE": [0.12, 0.6, 6.5, 7.7, 8.5], "bonds_at_the_saddle": "C–H 1.59 Å", "log10_prefactor": 12.9}, {"step": "CH3* + H* → CH4*", "times": "6", "rev-vdW-DF2": [0.52, 1.16, 1.8, 4.1, 5.7], "r²SCAN+rVV10": [0.67, 1.28, 0.6, 3.1, 4.8], "optB88-vdW": [0.31, 1.06, 2.9, 5.0, 6.5], "RPBE": [-0.01, 0.96, 4.0, 5.9, 7.2], "bonds_at_the_saddle": "C–H 1.56 Å", "log10_prefactor": 14.3}, {"step": "CH4* → CH4(g)", "times": "6", "rev-vdW-DF2": [0.13, 0.13, 11.4, 11.4, 11.4], "r²SCAN+rVV10": [0.18, 0.18, 10.8, 10.9, 11.0], "optB88-vdW": [0.16, 0.16, 10.9, 11.1, 11.1], "RPBE": [-0.11, 0.0, 13.0, 13.1, 13.1], "log10_prefactor": 12.5}]}]}, "competing_reactions": {"fastest_steps_of_each_reactant_and_ligand": {"Ru(CH2CHCH2)2(cod)*": [{"step": "Ru(CH2CHCH2)2(cod)* → Ru(CH2CHCH2)(CH2CCH2)(cod)* + H*", "rev-vdW-DF2": [-2.12, 0.35, 11.9, 12.1, 12.3], "r²SCAN+rVV10": [-2.43, 0.32, 12.2, 12.4, 12.5], "optB88-vdW": [-1.65, 0.52, 10.1, 10.6, 11.0], "RPBE": [-0.76, 1.12, 3.8, 5.4, 6.5], "bonds_at_the_saddle": "C–H 1.38 Å", "log10_prefactor": 15.2}, {"step": "Ru(CH2CHCH2)2(cod)* → Ru(CH2CHCH2)(CH2CHCH)(cod)* + H*", "values": "as above"}, {"step": "Ru(CH2CHCH2)2(cod)* → Ru(CH2CHCH2)(cod)* + CH2CHCH2*", "note": "Its top isn't a converged saddle, but is held where a learned potential's was.", "rev-vdW-DF2": [-2.39, 0.43, 9.5, 10.2, 10.7], "r²SCAN+rVV10": [-2.73, 0.46, 9.3, 10.0, 10.5], "optB88-vdW": [-2.0, 0.44, 9.5, 10.2, 10.7], "RPBE": [-1.31, 0.44, 9.5, 10.2, 10.7], "log10_prefactor": 14.0}, {"step": "Ru(CH2CHCH2)2(cod)* → Ru(CH2CHCH2)2(cod)(g)", "rev-vdW-DF2": [1.47, 1.47, 1.4, 4.2, 6.1], "r²SCAN+rVV10": [1.88, 1.88, -3.0, 0.6, 3.0], "optB88-vdW": [1.45, 1.45, 1.6, 4.3, 6.2], "RPBE": [-0.48, 0.0, 13.0, 13.1, 13.1], "log10_prefactor": 17.1}], "HI*": [{"step": "HI* → H* + I*", "note": "Its top isn't a converged saddle, but is held where a learned potential's was.", "rev-vdW-DF2": [-2.42, 0.0, 12.5, 12.5, 12.5], "r²SCAN+rVV10": [-2.64, 0.0, 12.5, 12.5, 12.5], "optB88-vdW": [-2.32, 0.0, 12.4, 12.4, 12.4], "RPBE": [-2.24, 0.02, 12.3, 12.3, 12.3], "log10_prefactor": 12.5}, {"step": "HI* → HI(g)", "rev-vdW-DF2": [0.78, 0.78, 6.7, 8.0, 8.9], "r²SCAN+rVV10": [0.9, 0.9, 5.5, 7.0, 8.1], "optB88-vdW": [0.77, 0.77, 6.8, 8.1, 9.0], "RPBE": [0.17, 0.17, 13.0, 13.1, 13.1], "log10_prefactor": 14.9}], "H2*": [{"step": "H2* → 2 H*", "rev-vdW-DF2": [-0.71, 0.04, 13.0, 13.1, 13.1], "r²SCAN+rVV10": [-0.77, 0.02, 13.0, 13.1, 13.1], "optB88-vdW": [-0.67, 0.05, 13.0, 13.1, 13.1], "RPBE": [-0.66, 0.04, 13.0, 13.1, 13.1], "bonds_at_the_saddle": "H–H 1.18 Å", "log10_prefactor": 13.4}, {"step": "H2* → H2(g)", "values": "as above"}], "CH2CHCH2*": [{"step": "CH2CHCH2* → CH2CHCH* + H*", "values": "as above"}, {"step": "CH2CHCH2* → CH2CCH2* + H*", "rev-vdW-DF2": [-0.11, 0.4, 9.6, 10.3, 10.7], "r²SCAN+rVV10": [-0.1, 0.45, 9.2, 9.9, 10.4], "optB88-vdW": [-0.12, 0.36, 10.1, 10.7, 11.1], "RPBE": [-0.14, 0.32, 10.5, 11.0, 11.3], "bonds_at_the_saddle": "C–H 1.62 Å", "log10_prefactor": 13.8}], "cod*": [{"step": "cod* → cyclo[CCH2CH2CHCHCH2CH2CH]* + H*", "rev-vdW-DF2": [-0.43, 0.15, 12.5, 12.6, 12.7], "r²SCAN+rVV10": [-0.47, 0.15, 12.5, 12.6, 12.7], "optB88-vdW": [-0.38, 0.2, 12.0, 12.2, 12.4], "RPBE": [-0.34, 0.22, 11.8, 12.0, 12.2], "bonds_at_the_saddle": "C–H 1.54 Å", "log10_prefactor": 14.0}, {"step": "cod* → cod(g)", "rev-vdW-DF2": [2.36, 2.36, -7.3, -2.7, 0.5], "r²SCAN+rVV10": [2.85, 2.85, -12.5, -7.0, -3.1], "optB88-vdW": [2.04, 2.04, -3.9, 0.2, 3.0], "RPBE": [0.11, 0.11, 13.0, 13.1, 13.1], "log10_prefactor": 18.1}]}, "the_precursor_alone": {"about": "One dose and purge of the precursor on the clean face at 400 °C, in rev-vdW-DF2's simulation.", "gases_given_off_less_taken_up_per_nm2": {"H2(g)": 9.4, "Ru(CH2CHCH2)2(cod)(g)": -1.2}, "left_on_each_nm2": {"CCHCHC*": 4.4}, "one_of_its_routes": "Ru(CH2CHCH2)2(cod)(g) → Ru(s) + 7/2 CCHCHC* + 15/2 H2(g)", "steps": [{"step": "Ru(CH2CHCH2)2(cod)(g) → Ru(CH2CHCH2)2(cod)*", "values": "as above"}, {"step": "Ru(CH2CHCH2)2(cod)* → Ru(CH2CHCH2)(CH2CCH2)(cod)* + H*", "times": "1/2", "values": "as above"}, {"step": "Ru(CH2CHCH2)2(cod)* → Ru(CH2CHCH2)(CH2CHCH)(cod)* + H*", "times": "1/2", "values": "as above"}, {"step": "Ru(CH2CHCH2)(CH2CCH2)(cod)* → Ru(CH2CHCH2)(cod)* + CH2CCH2*", "times": "1/2", "rev-vdW-DF2": [-0.38, 0.45, 7.4, 8.4, 9.1], "r²SCAN+rVV10": [-0.39, 0.52, 6.7, 7.8, 8.6], "optB88-vdW": [-0.46, 0.32, 8.9, 9.6, 10.1], "RPBE": [-0.69, 0.3, 9.0, 9.7, 10.2], "bonds_at_the_saddle": "Ru–C 3.10 Å", "log10_prefactor": 12.4}, {"step": "Ru(CH2CHCH2)(CH2CHCH)(cod)* → Ru(CH2CHCH2)(cod)* + CH2CHCH*", "times": "1/2", "values": "as above"}, {"step": "Ru(CH2CHCH2)(cod)* → Ru(cod)* + CH2CHCH2*", "values": "as above"}, {"step": "Ru(cod)* → Ru(cyclo[CCH2CH2CHCHCH2CH2CH])* + H*", "values": "as above"}, {"step": "Ru(cyclo[CCH2CH2CHCHCH2CH2CH])* → Ru* + cyclo[CCH2CH2CHCHCH2CH2CH]*", "values": "as above"}, {"step": "cyclo[CCH2CH2CHCHCH2CH2CH]* → cyclo[CCCH2CH2CHCHCH2CH2]* + H*", "values": "as above"}, {"step": "cyclo[CCCH2CH2CHCHCH2CH2]* → cyclo[CCCH2CH2CHCHCH2CH]* + H*", "values": "as above"}, {"step": "cyclo[CCCH2CH2CHCHCH2CH]* → cyclo[CCCH2CH2CCHCH2CH]* + H*", "values": "as above"}, {"step": "cyclo[CCCH2CH2CCHCH2CH]* → cyclo[CCCH2CH2CCCH2CH]* + H*", "values": "as above"}, {"step": "cyclo[CCCH2CH2CCCH2CH]* → CCH2CH2CCCH2CHC*", "values": "as above"}, {"step": "CCH2CH2CCCH2CHC* → CCH2CH2CCCHCHC* + H*", "values": "as above"}, {"step": "CCH2CH2CCCHCHC* → CCHCH2CCCHCHC* + H*", "values": "as above"}, {"step": "CCHCH2CCCHCHC* → CCH2CHC* + CCHCHC*", "values": "as above"}, {"step": "CCH2CHC* → CCHCHC* + H*", "values": "as above"}, {"step": "CH2CHCH2* → CH2CHCH* + H*", "values": "as above"}, {"step": "CH2CCH2* → CH2CCH* + H*", "times": "1/2", "rev-vdW-DF2": [-0.5, 0.41, 9.6, 10.2, 10.7], "r²SCAN+rVV10": [-0.56, 0.44, 9.4, 10.0, 10.5], "optB88-vdW": [-0.38, 0.46, 9.1, 9.8, 10.3], "RPBE": [-0.44, 0.44, 9.3, 10.0, 10.4], "bonds_at_the_saddle": "C–H 1.62 Å", "log10_prefactor": 13.8}, {"step": "CH2CHCH* → CH2CHC* + H*", "times": "3/2", "values": "as above"}, {"step": "CH2CCH* → CH2C* + CH*", "times": "1/2", "rev-vdW-DF2": [-0.5, 0.78, 4.8, 6.2, 7.2], "r²SCAN+rVV10": [-0.6, 0.8, 4.5, 6.0, 7.0], "optB88-vdW": [-0.54, 0.76, 5.0, 6.4, 7.4], "RPBE": [-0.48, 0.77, 4.9, 6.3, 7.3], "bonds_at_the_saddle": "C–C 2.04 Å", "log10_prefactor": 13.1}, {"step": "CH2CHC* → CHCHC* + H*", "times": "3/2", "values": "as above"}, {"step": "CH2C* → CHC* + H*", "times": "1/2", "rev-vdW-DF2": [-0.1, 0.81, 6.2, 7.5, 8.4], "r²SCAN+rVV10": [-0.18, 0.77, 6.6, 7.8, 8.7], "optB88-vdW": [0.03, 0.94, 4.8, 6.3, 7.4], "RPBE": [0.05, 0.93, 4.9, 6.4, 7.4], "bonds_at_the_saddle": "C–H 1.48 Å", "log10_prefactor": 14.6}, {"step": "CHC* → CH* + C*", "times": "1/2", "rev-vdW-DF2": [-0.3, 1.04, 2.1, 3.9, 5.3], "r²SCAN+rVV10": [-0.41, 1.07, 1.8, 3.7, 5.1], "optB88-vdW": [-0.32, 1.03, 2.2, 4.0, 5.4], "RPBE": [-0.26, 1.05, 2.0, 3.9, 5.2], "bonds_at_the_saddle": "C–C 2.12 Å", "log10_prefactor": 13.1}, {"step": "CH* → C* + H*", "rev-vdW-DF2": [0.05, 0.84, 5.2, 6.6, 7.6], "r²SCAN+rVV10": [-0.04, 0.82, 5.4, 6.8, 7.8], "optB88-vdW": [0.11, 0.9, 4.6, 6.1, 7.2], "RPBE": [0.12, 0.9, 4.7, 6.2, 7.2], "bonds_at_the_saddle": "C–H 1.62 Å", "log10_prefactor": 14.1}, {"step": "CHCHC* + C* → CCHCHC*", "times": "3/2", "values": "as above"}, {"step": "2 H* → H2*, with no saddle by assumption", "times": "15/2", "values": "as above"}, {"step": "H2* → H2(g)", "times": "15/2", "values": "as above"}, {"step": "Ru* → Ru(s)", "values": "as above"}]}, "by_thermodynamics": {"about": "Each reactant's most favourable overall reaction by itself or with the film, whatever its rate, among the calculated solids and this network's gases, by rev-vdW-DF2's free energy at 300 °C.", "Ru(CH2CHCH2)2(cod)": {"reaction": "Ru(CH2CHCH2)2(cod)(g) → Ru(s) + 17/2 C(s) + 11/2 CH4(g)", "electronic energy, and free energy at 200, 300 and 400 °C with each gas at 1 bar, in eV": {"rev-vdW-DF2": [-6.22, -9.61, -10.24, -10.86], "r²SCAN+rVV10": [-6.38, -9.77, -10.4, -11.01], "optB88-vdW": [-6.31, -9.7, -10.33, -10.94], "RPBE": [-6.24, -9.63, -10.26, -10.87]}, "agreement": "The functionals agree on the sign at 300 °C, where they differ by up to 0.16 eV, or 2% of its mean size."}, "HI": "none", "H2": "none"}, "decomposition_in_the_gas": {"method": "Single points in Gaussian bases in our DFT code, on PBE0-D3(BJ) structures, for the single steps that a search with the learned potential OrbMol-v2 found likeliest. Saddles have transition-state theory's rates, and bonds that break without one a ceiling, from rejoining at every collision. The rates are for 10 Pa of the vapour in 100 Pa of N2, and are forward ones alone, so less is lost where the products rejoin. Surfaces, chains and routes of several steps aren't counted, and can be far faster. Against 5 measured rates of silanes' and aluminium alkyls' eliminations at high pressure, the rates were off by a mean factor of 18.1 in ωB97M-V, 19.8 in PBE0-D3(BJ) and 86.0 in r²SCAN-D4. As free-energy barriers, in ωB97M-V, 8 differences between them of over 0.2 eV (0.68 on average) were 29% off, and 100% had the right sign. So ωB97M-V missed our pass mark (tenfold, with differences under 50% off and 85% right in sign). No transition metal's rate was checked, nor the slowing at low pressure. These rates aren't in the simulation.", "Ru(CH2CHCH2)2(cod)": {"fastest_at_400_°C": "Ru(CH2CHCH2)2(cod) → Ru(CH2CHCH2)2 + cod", "doubts": ["A cyclic diene can pass its hydrogens to the metal and on to another ligand, or lose them as H2, in several steps, which the total lacks.", "Some of these results are doubtful; see the notes after them."], "log10 of a ceiling on the calculated channels' forward rate per second at 200, 300 and 400 °C": {"ωB97M-V": [-3.5, 0.9, 3.9], "PBE0-D3(BJ)": [-3.3, 1.1, 4.2], "r²SCAN-D4": [-2.5, 1.7, 4.6], "ωB97M(2)": [-7.9, -2.9, 0.6], "CCSD(T)": [-6.0, -1.3, 2.0]}, "notes_on_the_results": {"doubts": ["ωB97M-V's energy of Ru(CH2CHCH2)2(cod) → Ru(CH2CHCH2)2 + cod is 29 kJ/mol below CCSD(T)'s 273 (both electronic), so the main value is unsure.", "The energy of Ru(CH2CHCH2)2(cod) → Ru(CH2CHCH2)2 + cod by ωB97M(2) lies 37 kJ/mol outside the other functionals' 244 to 254 (all electronic). Either side may be wrong."]}}, "HI": {"fastest_at_400_°C": "HI → H + I", "log10 of a ceiling on the calculated channels' forward rate per second at 200, 300 and 400 °C": {"ωB97M-V": [-24.1, -18.8, -15.0], "PBE0-D3(BJ)": [-24.3, -18.9, -15.1], "r²SCAN-D4": [-24.6, -19.2, -15.3], "ωB97M(2)": [-24.9, -19.4, -15.6], "CCSD(T)": [-25.1, -19.6, -15.7]}}, "H2": {"fastest_at_400_°C": "H2 → 2 H", "log10 of a ceiling on the calculated channels' forward rate per second at 200, 300 and 400 °C": {"ωB97M-V": [-39.8, -31.6, -25.8], "PBE0-D3(BJ)": [-38.0, -30.1, -24.5], "r²SCAN-D4": [-39.4, -31.3, -25.6], "ωB97M(2)": [-39.8, -31.6, -25.8], "CCSD(T)": [-40.2, -31.9, -26.1]}}}}, "simulated_growth": {"about": "Simulated every 25 °C. Growth is the metal's atoms a nm² in the last cycle, and counts from 0.15. It's unlimited, as in chemical vapour deposition, if it's over 30 or if a dose of the precursor by itself still deposits over a quarter as much after 200 to 1,900 s of it, on the shared steps, which lack any traps or routes that this cycle's add. That deposit may then still be changing, by tenfold or more. What one reactant deposits otherwise is named at about that share, and etching is a net loss of the metal. Such rates assume an endless supply of gas. Self-limited growth needn't be saturated, since the cycle may clear the residues that stop a reactant by itself. A window is where growth is self-limited, the metal's share of the deposit is within 9 at.% of the film's, the precursor doesn't go on depositing with its residues, and no foreign solid is named. One is named only if it's favoured at the end of every dose (in unlimited growth, of the precursor's), among the elements and the incomplete set of compounds, nearly all binary, that were calculated. The face also has to hold over one atom a nm² of each of its foreign elements, even if only in whole ligands, so a solid may be favoured within a window too. Of several, the one that gains most for each of its atoms is named, though another may be more stable. All four functionals put every checked deposition from a halide, a carbonyl or RuO4 too far uphill, by about half of its enthalpy's mean size, so a lack of growth, or etching, may be false even where they agree.", "doubt": "The precursor's carbon has no sink in the model's main runs, so any that stays shuts the face, and limits the growth by assumption. A lack of deposition by the precursor alone, or a window's upper end, is therefore no sign that it's stable. In the other limit, if its carbon can also become graphite with no barrier, which may be too easy, the precursor alone first goes on depositing at 350 °C in rev-vdW-DF2. Only bare C atoms and chains become graphite, so any other fragments can jam the face, and delay that by over 100 K.", "rev-vdW-DF2": {"outcomes": {"50 to 425 °C": "no growth of Ru, with solid C favoured", "450 to 650 °C": "self-limited growth, with solid C favoured"}, "°C": [100, 150, 200, 250, 300, 350, 400], "Ru in a cycle": [0, 0, 0, 0, 0, 0, 0.086], "Ru from the precursor alone, with no sink for its carbon": [0, 0, 0, 0, 0, 0, 0], "Ru from the precursor alone, if its residues can form solids, and its carbon graphite, with no barrier": [0.02, 0, 0, 0, 0, 2.2, 2.2], "C left in broken ligands by its first dose": [15, 17, 17, 18, 18, 18, 18], "at_400_°C_where_the_cycles_give_no_growth": {"left_on_each_nm2": {"I*": 6.8, "CCHCHC*": 3.9, "C*": 0.4, "C2*": 0.07}, "most_limiting_step": "CH3* + H* → CH4*, in the dose and purge of H2. Its barrier on the bare face is 1.16 eV. Made ten times faster both ways, it raises the growth a few cycles later from 0.086 to 0.81, the most of 38 tried that pile up no residue. Over the last 20 of 200 more cycles the mean growth is 0.81 with that haste, and 0.086 without."}}, "r²SCAN+rVV10": {"outcomes": {"50 to 175 °C": "no growth of Ru, with solid C favoured", "200 to 300 °C": "no growth of Ru", "325 to 375 °C": "no growth of Ru, with solid C favoured", "400 to 650 °C": "self-limited growth, with solid C favoured"}, "°C": [100, 150, 200, 250, 300, 350, 400], "Ru in a cycle": [0, 0, 0, 0, 0, 0, 0.47], "Ru from the precursor alone, with no sink for its carbon": [0, 0, 0, 0, 0, 0, 0], "Ru from the precursor alone, if its residues can form solids, and its carbon graphite, with no barrier": [0.0094, 0, 0, 0, 0, 0, 2.2], "C left in broken ligands by its first dose": [15, 17, 17, 17, 18, 18, 18], "at_375_°C_where_the_cycles_give_no_growth": {"left_on_each_nm2": {"I*": 6.9, "CCHCHC*": 4.2, "C*": 0.13}, "most_limiting_step": "CH3* + H* → CH4*, in the dose and purge of H2. Its barrier on the bare face is 1.28 eV. Made ten times faster both ways, it raises the growth a few cycles later from 0.027 to 1.2, the most of 35 tried that pile up no residue. Over the last 20 of 200 more cycles the mean growth is 1.2 with that haste, and 0.027 without."}}, "optB88-vdW": {"outcomes": {"50 to 375 °C": "no growth of Ru, with solid C favoured", "400 to 650 °C": "self-limited growth, with solid C favoured"}, "°C": [100, 150, 200, 250, 300, 350, 400], "Ru in a cycle": [0, 0, 0, 0, 0, 0.028, 0.18], "Ru from the precursor alone, with no sink for its carbon": [0, 0, 0, 0, 0, 0, 0], "Ru from the precursor alone, if its residues can form solids, and its carbon graphite, with no barrier": [0, 0, 0, 0, 0, 2.2, 2.3], "still_changing_in_the_last_cycle": "50 °C", "C left in broken ligands by its first dose": [16, 17, 17, 18, 18, 18, 18], "at_375_°C_where_the_cycles_give_no_growth": {"left_on_each_nm2": {"I*": 6.8, "CCHCHC*": 3.8, "C*": 0.54}, "most_limiting_step": "CH3* + H* → CH4*, in the dose and purge of H2. Its barrier on the bare face is 1.06 eV. Made ten times faster both ways, it raises the growth a few cycles later from 0.12 to 0.78, the most of 38 tried that pile up no residue. Over the last 20 of 200 more cycles the mean growth is 0.78 with that haste, and 0.12 without."}}, "RPBE": {"outcomes": {"50 to 650 °C": "no growth of Ru"}, "°C": [100, 150, 200, 250, 300, 350, 400], "Ru in a cycle": [0, 0, 0, 0, 0, 0, 0], "Ru from the precursor alone, with no sink for its carbon": [0, 0, 0, 0, 0, 0, 0], "Ru from the precursor alone, if its residues can form solids, and its carbon graphite, with no barrier": [0, 0, 0, 0, 0, 0, 0], "C left in broken ligands by its first dose": [0, 0, 0, 0, 0, 0, 0], "at_400_°C_where_the_cycles_give_no_growth": {"left_on_each_nm2": {"I*": 4.4, "C*": 0.21}, "most_limiting_step": "Ru(CH2CHCH2)2(cod)* → Ru(CH2CHCH2)(CH2CHCH)(cod)* + H*, in the dose and purge of Ru(CH2CHCH2)2(cod). Its barrier on the bare face is 0.24 eV. Made ten times faster both ways, it raises the growth a few cycles later from 0.00018 to 0.0011, the most of 41 tried that pile up no residue. Over the last 20 of 200 more cycles the mean growth is 0.00053 with that haste, and 0.00016 without."}}, "rev-vdW-DF2, if every adsorbate crowds every other": {"50 to 525 °C": "no growth of Ru, with solid C favoured", "550 to 650 °C": "self-limited growth, with solid C favoured"}, "rev-vdW-DF2, if a metal atom can join or leave the film with one halogen, as at a kink": {"50 to 425 °C": "no growth of Ru, with solid C favoured", "450 to 650 °C": "self-limited growth, with solid C favoured"}}, "one_simulated_cycle": {"about": "Cycle 3 of rev-vdW-DF2's simulation at 450 °C, on each nm². Only the largest amounts are given.", "doses": [{"dose": "Ru(CH2CHCH2)2(cod)", "gases_given_off_less_taken_up": {"H2(g)": 1.0, "Ru(CH2CHCH2)2(cod)(g)": -0.17, "I(g)": 0.01}, "left_after_its_purge": {"I*": 6.1, "CCHCHC*": 4.4}}, {"dose": "HI", "gases_given_off_less_taken_up": {"HI(g)": -300, "H2(g)": 150, "I2(g)": 150, "I(g)": 4.7}, "left_after_its_purge": {"I*": 6.9, "CCHCHC*": 4.4}}, {"dose": "H2", "gases_given_off_less_taken_up": {"H2(g)": -3.0, "CH4(g)": 1.2, "HI(g)": 0.68, "C2H4(g)": 0.63, "I(g)": 0.025, "C2H2(g)": 0.0098}, "left_after_its_purge": {"I*": 6.2, "CCHCHC*": 3.4, "C*": 0.74, "C2*": 0.25}}]}, "simulated_window_up_to_400_°C": {"rev-vdW-DF2": "none", "r²SCAN+rVV10": "none", "optB88-vdW": "none", "RPBE": "none", "agreement": "No functional has one.", "rev-vdW-DF2, if every adsorbate crowds every other": "none", "rev-vdW-DF2, if a metal atom can join or leave the film with one halogen, as at a kink": "none", "self-limited growth, without the window's other conditions": {"rev-vdW-DF2": "none", "r²SCAN+rVV10": "400 °C", "optB88-vdW": "400 °C", "RPBE": "none"}}}